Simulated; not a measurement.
{"property": "formation energy and charge levels of a defect in a 2D semiconductor or insulator", "host": "monolayer SnO (litharge type)", "formula": "SnO", "defect": "S on a site of O", "symbol": "S_O", "series": ["Atoms on a site of O, in monolayer SnO, with what is put in changing", "Monolayers with S on the site of an anion, with the host changing"], "method": "Plane-wave PAW DFT in our DFT code, on a free-standing monolayer that repeats only in its plane, with no symmetry and no vibrations. r²SCAN+rVV10 made 101 rough relaxations in a cell of 64 sites at one k-point, from different sites, remade bonds, random moves and net spins, and from the lowest neutral shapes among 120 relaxations in the learned potential PET-MAD and in another. r²SCAN+rVV10 relaxed the lowest few at each charge in the main cell of 100 sites at Γ, and HSE06, which has no dispersion here, relaxed the lowest few of those, and each charge's shape at the next. r²SCAN+rVV10 also tried HSE06's lowest. rev-vdW-DF2 relaxed only r²SCAN+rVV10's lowest, or failing that HSE06's. Each of these three functionals has its own lattice, which is held. Forces were brought under 0.025 eV/Å. The charges from −2 to +2 were tried. The screened hybrid is a single point on HSE06's structure. It is r²SCAN with a share of exact exchange that follows the sheet's calculated screening, from 21% at short range to 100% at long range. Spin–orbit coupling is only in the values that name it, which are single points with any moment along the normal. Each listed charge's lowest state in the main cell was tested by our DFT code's search for lower electronic states. A charged cell is corrected to a lone defect by our own form of the dielectric-slab correction (after Komsa and others, Phys. Rev. X 4, 031044), with r²SCAN+rVV10's static polarisabilities and the far atoms' potentials.", "lab_check_and_known_error": "This kind missed its lab check for levels, sites and ionisation energies, and passed it for the type of doping. The levels were measured by tunnelling in Mo and W dichalcogenides on substrates, while these sheets are free, and are themselves uncertain by 0.1 to 0.35 eV. With spin–orbit shifts added, HSE06's one-electron levels missed 21 measured depths by 0.30 eV on average (14% of the gap, against a mark of 10%), mostly by being shallower, and ordered 87% of clearly different pairs rightly. Its charge transition levels missed 12 by 0.29 eV (15%), the screened hybrid's by 0.27 (14%), and both ordered only 55% rightly. HSE06 had the measured type of doping in 24 of 26 cases, and the site, shape or spin in 10 of 14, some of them measured on thicker crystals, and two hosts' ionisation energies missed by 3% on average. Before doubtful measurements were set aside those were 25 of 29, 10 of 15 and, for three hosts, 6%. No formation energy was checked against a measurement. In r²SCAN+rVV10, and mostly in Mo and W dichalcogenides, a cell about twice as large moved formation energies and levels by 0.02 eV on average (under 1% of the mean energy or gap), though a shallow carrier's can move by 0.2. In that functional VASP repeated 49 formation energies to 0.02 eV on average (0.7% of their mean size), and 99 levels to under 0.01 eV (0.3% of the gap). In 59 cases from across this kind, a search with three times the starts found an HSE06 state that was over 0.1 eV lower (4% of a typical gap) at 10 of 195 charges, by up to 0.85 eV, though at none in a Mo or W dichalcogenide.", "definitions": "A defect counts as named while its guests stay near their sites and no other atom leaves its own by most of a bond. Other defects of the same atoms, such as swaps, weren't searched in full. Charge transition levels are thermodynamic, between the lowest shapes and spins found at each charge, and include the weakly screened energy of charging a sheet in vacuum. Of the band gaps, only the screened hybrid's and G₀W₀'s have that energy too, so a level just beyond another method's edge (a negative depth) can be inside a free sheet's gap. The screened hybrid's depths can be a few tenths of an eV too large, as its gap is mostly wider than G₀W₀'s and lacks spin–orbit coupling. A substrate or a dielectric would narrow the gap, and make donors and acceptors shallower. A carrier spreads over the cell if its mean weight on the outer half of the atoms is over 60% of that on all. A charge that is only such a carrier isn't counted, and a method that doesn't hold a charge has no value for its levels. A defect that is positive at mid-gap acts as a donor, and one that is negative as an acceptor, while a neutral one may still be a deep trap. There two charges are given where a level lies within 0.1 eV, and a neutral defect's spread carrier counts as given up. The screening length is 2π times the in-plane polarisability. One-electron levels are Kohn–Sham eigenvalues above that method's valence band, aligned by the far atoms with no charge correction. They're among the ten bands on either side of the last filled one, less those that spread over the cell. Without spin or spin–orbit coupling each holds two electrons. HSE06's solid reservoirs have r²SCAN+rVV10's cells, which are scaled to its own minimum unless they hold layers, chains or molecules. In a limit that is rich in one of the host's elements, the monolayer sets the other's, and no further compound is considered. A method in which the monolayer is unstable against its elements has no such limits. Heights count from the bent sheet, and nearest atoms are in Å from the defect's middle, with z along the normal. Moments are Hirshfeld's. A small v is a vacancy.", "notes": ["The defects' structures include a slight distortion of the whole sheet.", "S_O(+2) bends or strains the whole cell, so its energy depends on the cell's size.", "S_O(0) is counted, in r²SCAN+rVV10 and the runs that start from it, with another shape. There: One S lies 1.20 Å along the normal from a site of O, with 4 Sn at 2.63 (×2) and 2.66 (×2) Å. From it, that site's other neighbours are 4 O at 3.03 Å. The sheet bends by 0.4 Å across the cell.", "S_O(-2) fits the model of its charge poorly, so its correction is less sure.", "The charge -3 wasn't tried, and may be stable too.", "In the screened hybrid the charge +2 isn't listed as stable, since it's the lowest only at Fermi levels where the perfect sheet itself traps carriers, or within 0.05 eV of those.", "In HSE06 and the screened hybrid the charge +1 is stable over less than 0.15 eV, which is within the method's error.", "In the screened hybrid the charge -2 isn't listed as stable, since it's the lowest only at Fermi levels where the perfect sheet itself traps carriers, or within 0.05 eV of those.", "In HSE06 the charge -2 is stable over less than 0.15 eV, which is within the method's error."], "host_values": {"lattice_constants_Å": {"HSE06": [3.778], "r²SCAN+rVV10": [3.755], "rev-vdW-DF2": [3.815]}, "bonds_in_HSE06_Å": {"Sn–O": [2.22]}, "band_gap_eV": {"HSE06": 3.99, "screened hybrid": 5.62, "r²SCAN+rVV10": 3.42, "rev-vdW-DF2": 3.05, "r²SCAN+rVV10 with spin–orbit coupling": 3.41, "G₀W₀ from r²SCAN, on HSE06's structure": 5.5}, "valence_band_from_the_vacuum_eV": {"HSE06": -6.1, "screened hybrid": -7.05, "r²SCAN+rVV10": -5.85, "rev-vdW-DF2": -5.58, "r²SCAN+rVV10 with spin–orbit coupling": -5.86}, "static_screening_length_in_r²SCAN+rVV10_Å": 35.6, "carriers_trapped_by_the_perfect_sheet": {"about": "In the same cells and methods, the sheet with no defect was searched for a pair of holes or of electrons that traps itself, from joined atoms and broken bonds, and in HSE06 for a single carrier, from a few distortions. A positive depth means that they are lower trapped than in the band, and a negative one that the state is metastable. No barrier to trapping was calculated, and none of this was checked against a measurement.", "states": [{"carriers": "an electron", "structure_in_HSE06": "Of the host's atoms, these have drawn apart: O–Sn from 2.22 to 3.40 Å (×2). The sheet bends by 0.2 Å across the cell. The largest moment is 0.62 μB, on Sn.", "transition": "(0/-1)", "below_the_conduction_band_eV": {"HSE06": 0.28, "screened hybrid": 0.99}}, {"carriers": "two electrons", "structure_in_HSE06": "Of the host's atoms, these have drawn together: Sn–Sn from 3.78 to 2.96 Å. Of the host's atoms, these have drawn apart: O–Sn from 2.22 to 3.37 Å (×2) and O–Sn from 2.22 to 3.41 Å (×2). The sheet bends by 0.2 Å across the cell.", "transition": "(0/-2)", "below_the_conduction_band_eV": {"HSE06": 0.14, "screened hybrid": 0.84, "r²SCAN+rVV10": -0.21}}, {"carriers": "a hole", "structure_in_HSE06": "No bond is made or broken. The largest moment is 0.52 μB, on Sn.", "transition": "(+1/0)", "above_the_valence_band_eV": {"HSE06": 0.01, "screened hybrid": 0.78}}, {"carriers": "two holes", "structure_in_HSE06": "One O lies 0.25 Å from the sheet's middle plane, with 1 O at 1.45 Å and 2 Sn at 2.18 and 2.20 Å. A site of O is empty, and around it Sn–Sn is 3.74, 3.85, 3.89, 4.02, 4.16 and 4.33 Å, against 3.54 and 3.78 Å in the perfect sheet. Of the host's atoms, these have drawn apart: O–Sn from 2.22 to 2.68 Å and O–Sn from 2.22 to 2.90 Å. The sheet bends by 0.3 Å across the cell.", "transition": "(+2/0)", "above_the_valence_band_eV": {"HSE06": -1.02, "screened hybrid": -0.39, "r²SCAN+rVV10": -1.55}}]}, "formation_energy_eV_per_formula_unit": {"HSE06": -2.35, "r²SCAN+rVV10": -2.63, "rev-vdW-DF2": -2.62}}, "formation_energy_when_neutral_eV": {"caution": "Some of these results are doubtful; see the notes after them.", "from α-S and O₂ gas": {"HSE06": 2.27, "r²SCAN+rVV10": 2.65, "rev-vdW-DF2": 2.46}, "on the two limits": "They are lower bounds, since a guest's own compounds with the host's elements may form first, which can raise them by several eV.", "Sn-rich, with S from α-S": {"HSE06": -0.09, "r²SCAN+rVV10": 0.02, "rev-vdW-DF2": -0.16}, "O-rich, with S from α-S": {"HSE06": 2.27, "r²SCAN+rVV10": 2.65, "rev-vdW-DF2": 2.46}, "notes_on_the_results": {"caution": ["At the charge 0, r²SCAN+rVV10 has another shape or spin than HSE06, and rev-vdW-DF2 starts from that."]}}, "charge_with_the_Fermi_level_at_mid_gap": {"HSE06": "0", "screened hybrid": "0", "r²SCAN+rVV10": "0", "rev-vdW-DF2": "0"}, "charges_stable_within_the_gap": {"HSE06": [1, 0, -1, -2], "screened hybrid": [1, 0, -1]}, "charge_transition_levels": [{"transition": "(+2/+1)", "caution": "Some of these results are doubtful; see the notes after them.", "from_the_vacuum_eV": {"HSE06": -6.35, "screened hybrid": -6.7, "r²SCAN+rVV10": -6.61, "rev-vdW-DF2": -6.45, "r²SCAN+rVV10 with spin–orbit coupling": -6.62}, "above_the_valence_band_eV": {"HSE06": -0.25, "screened hybrid": 0.35, "r²SCAN+rVV10": -0.76, "rev-vdW-DF2": -0.87, "r²SCAN+rVV10 with spin–orbit coupling": -0.76}, "below_the_conduction_band_eV": {"HSE06": 4.24, "screened hybrid": 5.27, "r²SCAN+rVV10": 4.18, "rev-vdW-DF2": 3.91, "r²SCAN+rVV10 with spin–orbit coupling": 4.17}, "notes_on_the_results": {"caution": ["In HSE06 and the screened hybrid the perfect sheet's own level for trapped holes is deeper than this one or within 0.2 eV of it, so in this step the defect holds them little better, if at all. At the charge +2 the same atoms were 0.8 eV lower as another defect, in r²SCAN+rVV10's rough search, which isn't counted."]}}, {"transition": "(+1/0)", "from_the_vacuum_eV": {"HSE06": -5.99, "screened hybrid": -6.13, "r²SCAN+rVV10": -5.97, "rev-vdW-DF2": -5.88, "r²SCAN+rVV10 with spin–orbit coupling": -5.98}, "above_the_valence_band_eV": {"HSE06": 0.11, "screened hybrid": 0.92, "r²SCAN+rVV10": -0.12, "rev-vdW-DF2": -0.3, "r²SCAN+rVV10 with spin–orbit coupling": -0.12}, "below_the_conduction_band_eV": {"HSE06": 3.88, "screened hybrid": 4.7, "r²SCAN+rVV10": 3.54, "rev-vdW-DF2": 3.35, "r²SCAN+rVV10 with spin–orbit coupling": 3.53}, "notes_on_the_results": {"caution": ["In HSE06 and the screened hybrid the perfect sheet's own level for trapped holes is deeper than this one or within 0.2 eV of it, so in this step the defect holds them little better, if at all. At the charge 0, r²SCAN+rVV10 has another shape or spin than HSE06, and rev-vdW-DF2 starts from that."]}}, {"transition": "(0/-1)", "caution": "Some of these results are doubtful; see the notes after them.", "from_the_vacuum_eV": {"HSE06": -2.9, "screened hybrid": -3.08, "r²SCAN+rVV10": -2.98, "rev-vdW-DF2": -2.81, "r²SCAN+rVV10 with spin–orbit coupling": -3.01}, "above_the_valence_band_eV": {"HSE06": 3.2, "screened hybrid": 3.97, "r²SCAN+rVV10": 2.87, "rev-vdW-DF2": 2.77, "r²SCAN+rVV10 with spin–orbit coupling": 2.85}, "below_the_conduction_band_eV": {"HSE06": 0.79, "screened hybrid": 1.65, "r²SCAN+rVV10": 0.54, "rev-vdW-DF2": 0.27, "r²SCAN+rVV10 with spin–orbit coupling": 0.55}, "notes_on_the_results": {"caution": ["At the charge 0, r²SCAN+rVV10 has another shape or spin than HSE06, and rev-vdW-DF2 starts from that."]}}, {"transition": "(-1/-2)", "from_the_vacuum_eV": {"HSE06": -2.49, "screened hybrid": -2.4, "r²SCAN+rVV10": -2.46, "rev-vdW-DF2": -2.44, "r²SCAN+rVV10 with spin–orbit coupling": -2.49}, "above_the_valence_band_eV": {"HSE06": 3.61, "screened hybrid": 4.66, "r²SCAN+rVV10": 3.39, "rev-vdW-DF2": 3.15, "r²SCAN+rVV10 with spin–orbit coupling": 3.37}, "below_the_conduction_band_eV": {"HSE06": 0.38, "screened hybrid": 0.96, "r²SCAN+rVV10": 0.03, "rev-vdW-DF2": -0.1, "r²SCAN+rVV10 with spin–orbit coupling": 0.03}, "notes_on_the_results": {"caution": ["In HSE06 and the screened hybrid the perfect sheet's own level for trapped electrons is deeper than this one or within 0.2 eV of it, so in this step the defect holds them little better, if at all."]}}], "agreement_of_the_methods": "HSE06, r²SCAN+rVV10 and rev-vdW-DF2 agree on the sign of the formation energy from the elements, and span 0.38 eV, or 14% of the largest. HSE06, screened hybrid, r²SCAN+rVV10 and rev-vdW-DF2 agree on its charge at mid-gap. From the vacuum, the 4 functionals' (+2/+1) levels span 0.35 eV, or 9% of HSE06's gap. From the vacuum, the 4 functionals' (+1/0) levels span 0.25 eV, or 6% of HSE06's gap. From the vacuum, the 4 functionals' (0/-1) levels span 0.27 eV, or 7% of HSE06's gap. From the vacuum, the 4 functionals' (-1/-2) levels span 0.09 eV, or 2% of HSE06's gap.", "states": [{"charge": 2, "method": "HSE06", "net_spin_μB": 0, "structure": "One Sn lies 0.51 Å outwards and 0.91 Å sideways from a site of Sn, with 3 O at 2.17 and 2.21 (×2) Å and 1 S at 2.83 Å. One Sn lies 1.11 Å inwards and 0.52 Å sideways from a site of Sn, with 3 O at 1.98 and 2.09 (×2) Å, 1 S at 2.56 Å and 1 Sn at 2.76 Å. One Sn lies 0.51 Å outwards and 0.90 Å sideways from a site of Sn, with 3 O at 2.17 and 2.21 (×2) Å and 1 S at 2.83 Å. One Sn lies 1.11 Å inwards and 0.52 Å sideways from a site of Sn, with 3 O at 1.98 and 2.09 (×2) Å, 1 S at 2.56 Å and 1 Sn at 2.76 Å. One S lies 2.08 Å along the normal from a site of O, with 4 Sn at 2.56 (×2) and 2.83 (×2) Å. The sheet bends by 0.6 Å across the cell.", "Bader_charges_e": ["Sn +1.34", "Sn +1.73", "Sn +1.34", "Sn +1.73", "S -1.00"], "one_electron_levels_in_the_gap_eV": {"HSE06": ["1.85: empty, 62% on Sn, 35% on O", "3.61: empty, 68% on Sn, 25% on O, 7% on S", "3.76: empty, 69% on Sn, 29% on O", "3.84 (×2): empty, 69% on Sn, 30% on O"], "r²SCAN+rVV10 with spin–orbit coupling": ["0.97 (×2): empty", "2.94 (×2): empty", "3.11 (×2): empty", "3.23 (×4): empty", "3.30 (×2): empty"]}, "charge_correction_eV": 2.96, "nearest_atoms": ["Sn 0.20 -2.77 1.97", "Sn 1.38 0.10 0.37", "Sn -0.20 2.77 1.97", "Sn -1.38 -0.11 0.37", "S 0.00 0.00 2.52", "O 1.46 2.17 0.71", "O -1.46 -2.18 0.71", "O 1.74 -1.94 0.62", "O -1.74 1.94 0.62", "O 3.34 0.25 0.54", "O -3.35 -0.25 0.55", "O -0.22 4.16 0.23", "O 0.23 -4.16 0.23", "Sn 1.72 3.82 -0.85", "Sn -1.72 -3.82 -0.85", "Sn 3.77 2.13 1.61", "Sn -3.77 -2.13 1.61", "Sn 3.79 -1.96 1.56", "Sn -3.78 1.96 1.56"], "next_states_found": [{"higher_by_eV": {"HSE06": 0.06}, "net_spin_μB": 0, "structure": "One Sn lies 0.48 Å inwards and 0.89 Å sideways from a site of Sn, with 3 O at 2.04 (×2) and 2.23 Å, 1 S at 2.39 Å and 1 Sn at 2.76 Å. One O lies 0.98 Å along the normal and 0.32 Å sideways from a site of O, with 4 Sn at 2.09, 2.23, 2.29 and 2.32 Å. One S lies 0.10 Å outwards and 1.32 Å sideways from a site of Sn, with 3 Sn at 2.39, 2.75 and 2.92 Å. A site of O is empty, and around it Sn–Sn is 3.40, 3.75 and 3.79 Å, against 3.54 and 3.78 Å in the perfect sheet. Of the host's atoms, these have drawn apart: O–Sn from 2.22 to 2.71 Å. The sheet bends by 0.7 Å across the cell."}, {"higher_by_eV": {"HSE06": 0.09}, "net_spin_μB": 0, "structure": "One Sn lies 0.50 Å inwards and 0.92 Å sideways from a site of Sn, with 3 O at 2.03 (×2) and 2.20 Å, 1 S at 2.38 Å and 1 Sn at 2.76 Å. One O lies 0.96 Å along the normal and 0.38 Å sideways from a site of O, with 4 Sn at 2.09, 2.20 and 2.33 (×2) Å. One S lies 0.10 Å outwards and 1.28 Å sideways from a site of Sn, with 3 Sn at 2.38 and 2.82 (×2) Å. A site of O is empty, and around it Sn–Sn is 3.37 and 3.76 (×2) Å, against 3.54 and 3.78 Å in the perfect sheet. The sheet bends by 0.7 Å across the cell."}]}, {"charge": 1, "method": "HSE06", "net_spin_μB": 1, "structure": "One S lies 1.22 Å along the normal and 0.30 Å sideways from a site of O, with 4 Sn at 2.50, 2.71 (×2) and 2.78 Å. Of the host's atoms, these have drawn together: Sn–Sn from 3.78 to 3.02 Å. The sheet bends by 0.4 Å across the cell.", "largest_moments_μB": ["Sn 0.29", "Sn 0.27", "S 0.11", "O 0.08"], "Bader_charges_e": ["S -1.01"], "one_electron_levels_in_the_gap_eV": {"HSE06": ["0.14: up, filled, 61% on Sn, 28% on O, 10% on S", "3.53: up, empty, 68% on Sn, 22% on O, 10% on S", "3.79: up, empty, 69% on Sn, 29% on O", "3.86: up, empty, 69% on Sn, 28% on O", "1.22: down, empty, 64% on Sn, 26% on O, 10% on S", "3.57: down, empty, 68% on Sn, 22% on O, 10% on S", "3.82: down, empty, 70% on Sn, 29% on O"], "r²SCAN+rVV10 with spin–orbit coupling": ["0.02: filled", "0.65: empty", "2.92: empty", "2.96: empty", "3.20: empty", "3.24: empty", "3.29: empty"]}, "charge_correction_eV": 0.74, "nearest_atoms": ["S 0.15 0.00 -1.33", "Sn -0.16 1.67 0.78", "Sn -0.16 -1.67 0.79", "Sn 2.62 0.00 -0.94", "O -2.18 1.66 -0.18", "O -2.18 -1.66 -0.18", "Sn -2.63 0.00 -1.50", "O 2.19 1.78 0.08", "O 2.18 -1.78 0.08"], "next_states_found": [{"higher_by_eV": {"HSE06": 0.01}, "net_spin_μB": 1, "structure": "One Sn lies 0.74 Å outwards and 0.63 Å sideways from a site of Sn, with 2 O at 2.05 and 2.14 Å and 1 S at 2.61 Å. One O lies 0.88 Å along the normal and 0.63 Å sideways from a site of O, with 3 Sn at 2.08 and 2.10 (×2) Å. One O lies 1.08 Å along the normal and 0.90 Å sideways from a site of O, with 3 Sn at 2.05, 2.09 and 2.17 Å. From it, that site's other neighbours are 1 Sn at 3.67 Å. One S lies 0.43 Å along the normal and 0.41 Å sideways from a site of O, with 4 Sn at 2.62 (×3) and 2.77 Å. Of the host's atoms, these have drawn apart: O–Sn from 2.22 to 2.71 Å. The sheet bends by 0.3 Å across the cell."}, {"higher_by_eV": {"HSE06": 0.02}, "net_spin_μB": 1, "structure": "One O lies 0.86 Å along the normal and 0.61 Å sideways from a site of O, with 3 Sn at 2.04, 2.10 and 2.15 Å. From it, that site's other neighbours are 1 Sn at 3.82 Å. One S lies 0.74 Å along the normal and 0.47 Å sideways from a site of O, with 4 Sn at 2.58, 2.63, 2.68 and 2.76 Å. Those two sites are 2.67 Å apart, in one plane of atoms. Of the host's atoms, these have drawn apart: O–Sn from 2.22 to 3.09 Å. The sheet bends by 0.4 Å across the cell."}]}, {"charge": 0, "method": "HSE06", "net_spin_μB": 0, "structure": "One Sn lies 0.69 Å outwards and 0.61 Å sideways from a site of Sn, with 2 O at 2.05 and 2.13 Å and 1 S at 2.61 Å. One O lies 0.90 Å along the normal and 0.66 Å sideways from a site of O, with 3 Sn at 2.08, 2.10 and 2.12 Å. One O lies 1.07 Å along the normal and 0.87 Å sideways from a site of O, with 3 Sn at 2.05, 2.10 and 2.16 Å. From it, that site's other neighbours are 1 Sn at 3.65 Å. One S lies 0.40 Å along the normal and 0.39 Å sideways from a site of O, with 4 Sn at 2.61 (×2), 2.63 and 2.76 Å. Of the host's atoms, these have drawn apart: O–Sn from 2.22 to 2.83 Å. The sheet bends by 0.2 Å across the cell.", "Bader_charges_e": ["Sn +1.25", "O -1.35", "O -1.35", "S -1.07"], "one_electron_levels_in_the_gap_eV": {"HSE06": ["3.43: empty, 70% on Sn, 25% on O, 5% on S", "3.63: empty, 72% on Sn, 21% on O, 6% on S", "3.71: empty, 69% on Sn, 26% on O, 5% on S", "3.92: empty, 70% on Sn, 28% on O"], "r²SCAN+rVV10 with spin–orbit coupling": ["0.04 (×2): filled", "3.08 (×2): empty", "3.26 (×2): empty"]}, "nearest_atoms": ["Sn -0.60 0.05 -1.93", "O -0.05 -2.37 0.96", "O -0.86 1.95 -1.22", "S 1.53 0.02 -0.40", "Sn -1.75 1.88 0.68", "Sn 0.04 -3.44 -0.84", "Sn 1.89 -1.81 1.44", "Sn -2.08 -1.83 1.23", "O -1.95 -0.35 -0.33", "O 1.46 3.62 -0.15", "Sn -0.18 3.98 -1.49", "Sn 1.89 2.07 1.18", "O -1.90 3.99 -0.06", "Sn 4.15 0.26 -1.25", "O -2.10 -3.63 -0.02", "O 2.21 -3.47 0.15", "O 3.75 2.08 0.16", "O 4.21 -1.53 -0.15", "O 0.14 -5.31 0.13", "O -3.72 1.86 -0.08"], "next_states_found": [{"higher_by_eV": {"HSE06": 0.04}, "net_spin_μB": 0, "structure": "One S lies 1.16 Å along the normal from a site of O, with 4 Sn at 2.63 (×2) and 2.65 (×2) Å. Around a taken site of O, Sn–Sn has closed from 3.78 to 3.32 Å. The sheet bends by 0.4 Å across the cell."}, {"higher_by_eV": {"HSE06": 0.54}, "net_spin_μB": 0, "structure": "One O lies 0.96 Å along the normal and 0.39 Å sideways from a site of O, with 3 Sn at 2.09 and 2.12 (×2) Å. From it, that site's other neighbours are 1 Sn at 3.55 Å. One O lies 0.96 Å along the normal and 0.39 Å sideways from a site of O, with 3 Sn at 2.09 (×2) and 2.13 Å. From it, that site's other neighbours are 1 Sn at 3.55 Å. One S lies 0.51 Å along the normal and 0.20 Å sideways from a site of O, with 4 Sn at 2.53, 2.67 (×2) and 2.78 Å. The sheet bends by 0.2 Å across the cell."}]}, {"charge": -1, "method": "HSE06", "net_spin_μB": 1, "structure": "One Sn lies 0.77 Å outwards and 0.73 Å sideways from a site of Sn, with 1 O at 2.17 Å and 1 S at 2.60 Å. From it, that site's other neighbours are 2 O at 3.46 Å. One S lies 0.77 Å along the normal and 0.24 Å sideways from a site of O, with 4 Sn at 2.60, 2.65 (×2) and 2.75 Å. Those two sites are 2.22 Å apart. The sheet bends by 0.3 Å across the cell.", "largest_moments_μB": ["Sn 0.54", "Sn 0.11", "Sn 0.11"], "Bader_charges_e": ["Sn +0.67", "S -1.06"], "one_electron_levels_in_the_gap_eV": {"HSE06": ["0.10: up, filled, 56% on Sn, 33% on O, 10% on S", "1.92: up, filled, 80% on Sn, 18% on O", "3.66: up, empty, 72% on Sn, 23% on O, 5% on S", "3.90: up, empty, 73% on Sn, 23% on O, 5% on S", "0.04: down, filled, 60% on Sn, 40% on O", "0.12: down, filled, 56% on Sn, 34% on O, 10% on S", "3.19: down, empty, 78% on Sn, 19% on O", "3.73: down, empty, 71% on Sn, 24% on O, 5% on S"], "r²SCAN+rVV10 with spin–orbit coupling": ["0.02 (×2): filled", "0.06: filled", "0.13 (×2): filled", "1.76: filled", "2.72: empty", "3.13: empty", "3.19: empty"]}, "charge_correction_eV": 0.7, "nearest_atoms": ["Sn 0.00 -1.03 1.72", "S 0.00 1.34 0.66", "O 0.00 -2.25 -0.07", "Sn 1.84 1.65 -1.22", "Sn -1.83 1.65 -1.23", "Sn 0.00 3.99 1.40", "O -1.77 3.84 0.19", "O 1.77 3.84 0.19", "O 2.27 -0.35 -0.79", "O -2.27 -0.35 -0.79", "Sn 0.00 -4.33 1.04"], "next_states_found": [{"higher_by_eV": {"HSE06": 0.13}, "net_spin_μB": 1, "structure": "One O lies 0.92 Å along the normal and 0.62 Å sideways from a site of O, with 3 Sn at 2.08 and 2.12 (×2) Å. From it, that site's other neighbours are 1 Sn at 3.74 Å. One O lies 0.97 Å along the normal and 0.90 Å sideways from a site of O, with 3 Sn at 2.04, 2.13 and 2.15 Å. From it, that site's other neighbours are 1 Sn at 3.42 Å. One S lies 0.27 Å along the normal and 0.36 Å sideways from a site of O, with 4 Sn at 2.60 (×2), 2.62 and 2.75 Å. Around a taken site of O, Sn–Sn has closed from 3.78 to 3.31 Å. Of the host's atoms, these have drawn apart: O–Sn from 2.22 to 2.87 Å. The sheet bends by 0.3 Å across the cell."}, {"higher_by_eV": {"HSE06": 0.28}, "net_spin_μB": 1, "structure": "One Sn lies 0.93 Å outwards and 0.75 Å sideways from a site of Sn, with 1 O at 2.20 Å and 1 S at 2.56 Å. From it, that site's other neighbours are 2 O at 3.25 and 3.62 Å. One S lies 1.53 Å along the normal and 0.73 Å sideways from a site of O, with 3 Sn at 2.56 (×2) and 2.64 Å. From it, that site's other neighbours are 1 Sn at 3.98 Å. Those two sites are 2.22 Å apart. The sheet bends by 0.2 Å across the cell."}]}, {"charge": -2, "method": "HSE06", "net_spin_μB": 0, "structure": "One Sn lies 0.97 Å outwards and 0.86 Å sideways from a site of Sn, with 1 O at 2.24 Å, 1 S at 2.61 Å and 2 Sn at 3.03 and 3.26 Å. From it, that site's other neighbours are 2 O at 3.37 and 3.51 Å. One Sn lies 0.40 Å outwards and 1.14 Å sideways from a site of Sn, with 2 O at 2.11 and 2.21 Å and 2 Sn at 3.03 and 3.30 Å. From it, that site's other neighbours are 2 O at 3.43 and 3.45 Å. One S lies 1.64 Å along the normal and 0.83 Å sideways from a site of O, with 3 Sn at 2.57, 2.61 and 2.64 Å. From it, that site's other neighbours are 1 Sn at 4.24 Å. Of the host's atoms, these have drawn apart: O–Sn from 2.22 to 2.69 Å. The sheet bends by 0.3 Å across the cell.", "Bader_charges_e": ["Sn +0.48", "Sn +0.83", "S -1.07"], "one_electron_levels_in_the_gap_eV": {"HSE06": ["0.12: filled, 60% on Sn, 38% on O", "0.17: filled, 55% on Sn, 33% on O, 12% on S", "0.25: filled, 62% on Sn, 25% on O, 13% on S", "1.80: filled, 82% on Sn, 16% on O", "3.72: empty, 77% on Sn, 20% on O", "3.81 (×2): empty, 74% on Sn, 24% on O"], "r²SCAN+rVV10 with spin–orbit coupling": ["0.11 (×2): filled", "0.16 (×2): filled", "0.21 (×2): filled", "0.24 (×2): filled", "1.69 (×2): filled", "3.23 (×2): empty", "3.30 (×2): empty"]}, "charge_correction_eV": 2.84, "nearest_atoms": ["Sn -1.31 -1.06 -2.06", "Sn -0.34 1.73 -1.42", "S 1.17 -1.70 -1.62", "O -2.08 2.40 -0.25", "Sn 1.38 -2.68 0.75", "O -0.06 0.80 0.45", "O -2.35 -1.03 -0.08", "O -0.25 4.84 0.07", "O 3.21 0.60 0.19", "Sn 1.63 0.99 1.62", "Sn 3.64 -0.81 -1.39", "O -0.59 -3.33 0.51", "O 3.79 -2.74 -0.44", "Sn -2.08 4.43 1.05", "O 1.96 2.89 0.86", "Sn -4.42 -0.87 -1.11", "Sn -2.11 0.75 1.18", "O 1.69 -4.64 -0.07", "Sn -0.66 -4.57 -1.16"], "next_states_found": [{"higher_by_eV": {"HSE06": 0.0}, "net_spin_μB": 0, "structure": "One Sn lies 0.76 Å outwards and 0.80 Å sideways from a site of Sn, with 1 O at 2.25 Å, 1 S at 2.60 Å and 2 Sn at 3.06 and 3.16 Å. From it, that site's other neighbours are 1 O at 3.49 Å. One O lies 0.97 Å along the normal and 0.45 Å sideways from a site of O, with 3 Sn at 2.09 and 2.12 (×2) Å. From it, that site's other neighbours are 1 Sn at 3.57 Å. One O lies 0.50 Å along the normal and 0.71 Å sideways from a site of O, with 3 Sn at 2.08, 2.12 and 2.16 Å. One S lies 0.66 Å along the normal and 0.43 Å sideways from a site of O, with 4 Sn at 2.60, 2.69 (×2) and 2.75 Å. Of the host's atoms, these have drawn apart: O–Sn from 2.22 to 2.97 Å, O–Sn from 2.22 to 3.26 Å and O–Sn from 2.22 to 3.33 Å. The sheet bends by 0.3 Å across the cell."}, {"higher_by_eV": {"HSE06": 0.12}, "net_spin_μB": 0, "structure": "One Sn lies 0.79 Å outwards and 0.80 Å sideways from a site of Sn, with 1 O at 2.21 Å, 1 S at 2.65 Å and 2 Sn at 3.06 and 3.24 Å. From it, that site's other neighbours are 2 O at 3.42 and 3.46 Å. One S lies 0.85 Å along the normal and 0.26 Å sideways from a site of O, with 4 Sn at 2.63, 2.65, 2.68 and 2.77 Å. Those two sites are 2.22 Å apart. Of the host's atoms, these have drawn apart: O–Sn from 2.22 to 3.10 Å and O–Sn from 2.22 to 3.27 Å. The sheet bends by 0.2 Å across the cell."}]}], "lowest_neutral_shapes_of_the_search": [{"method": "r²SCAN+rVV10, roughly, in the small cell", "above_the_lowest_eV": 0.0, "net_spin_μB": 0, "structure": "One S lies 1.23 Å along the normal from a site of O, with 4 Sn at 2.62 (×2) and 2.69 (×2) Å. From it, that site's other neighbours are 4 O at 3.02 Å. The sheet bends by 0.3 Å across the cell."}, {"method": "r²SCAN+rVV10, roughly, in the small cell", "above_the_lowest_eV": 0.07, "net_spin_μB": 0, "structure": "One O lies 0.95 Å along the normal and 0.62 Å sideways from a site of O, with 3 Sn at 2.09 (×2) and 2.11 Å. From it, that site's other neighbours are 3 O at 2.59, 2.61 and 3.05 Å and 1 Sn at 3.81 Å. One O lies 1.05 Å along the normal and 0.83 Å sideways from a site of O, with 3 Sn at 2.05, 2.09 and 2.17 Å. From it, that site's other neighbours are 3 O at 2.55, 2.69 and 3.06 Å and 1 Sn at 3.66 Å. One S lies 0.32 Å along the normal and 0.38 Å sideways from a site of O, with 4 Sn at 2.60 (×2), 2.64 and 2.73 Å. From it, that site's other neighbours are 2 O at 3.05 Å. Of the host's atoms, these have drawn apart: O–Sn from 2.21 to 2.69 Å. The sheet bends by 0.2 Å across the cell."}, {"method": "r²SCAN+rVV10, roughly, in the small cell", "above_the_lowest_eV": 0.12, "net_spin_μB": 0, "structure": "One Sn lies 0.55 Å outwards and 0.72 Å sideways from a site of Sn, with 2 O at 2.10 and 2.13 Å, 1 S at 2.54 Å and 1 Sn at 3.33 Å. One O lies 0.83 Å along the normal and 0.55 Å sideways from a site of O, with 3 Sn at 2.09 (×2) and 2.11 Å. From it, that site's other neighbours are 3 O at 2.58, 2.63 and 2.99 Å. One S lies 0.86 Å along the normal and 0.49 Å sideways from a site of O, with 4 Sn at 2.54, 2.64 and 2.72 (×2) Å. From it, that site's other neighbours are 3 O at 2.94, 3.05 and 3.13 Å. Of the host's atoms, these have drawn apart: O–Sn from 2.21 to 2.67 Å. The sheet bends by 0.2 Å across the cell."}], "run_times": ["r²SCAN+rVV10 single point in our DFT code (64 atoms): 26 s on 4 vCPUs (AMD EPYC).", "r²SCAN+rVV10 rough relaxations of the search, up to eight in turn, in our DFT code, 22 runs (64 atoms): 94 to 2,397 s each on 4 vCPUs (AMD EPYC, Intel Xeon).", "relaxations with a learned potential, and not DFT (64 atoms): 12 s on one shared H100.", "relaxations with the learned potential PET-MAD, and not DFT (64 atoms): 145 s on 16 vCPUs (Intel Xeon).", "r²SCAN+rVV10 single point in our DFT code, 7 runs (100 atoms): 32 to 219 s each on 16 vCPUs (AMD EPYC, Intel Xeon).", "r²SCAN+rVV10 relaxation in our DFT code, 18 runs (100 atoms): 72 to 780 s each on 16 vCPUs (AMD EPYC, Intel Xeon).", "HSE06 single point in our DFT code (100 atoms): 16 s on one H200.", "HSE06 relaxation in our DFT code, 26 runs (100 atoms): 13 to 38 s each on one H100.", "HSE06 search for a lower electronic state in our DFT code, 9 runs (100 atoms): 33 to 50 s each on one H100.", "r²SCAN+rVV10 search for a lower electronic state in our DFT code, 8 runs (100 atoms): 156 to 298 s each on 16 vCPUs (AMD EPYC, Intel Xeon).", "screened hybrid single point in our DFT code (100 atoms): 31 s on one H200.", "screened hybrid single point with a search for a lower electronic state in our DFT code, 5 runs (100 atoms): 39 to 101 s each on one H100.", "rev-vdW-DF2 single point in our DFT code (100 atoms): 28 s on 16 vCPUs (AMD EPYC).", "rev-vdW-DF2 relaxation with a search for a lower electronic state in our DFT code, 5 runs (100 atoms): 73 to 537 s each on 16 vCPUs (AMD EPYC, Intel Xeon).", "r²SCAN+rVV10 spin–orbit single point in our DFT code (100 atoms): 14 s on one H100.", "r²SCAN+rVV10 spin–orbit single point with a search for a lower electronic state in our DFT code, 5 runs (100 atoms): 12 to 29 s each on one H100."]}